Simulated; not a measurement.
{"formula": "Ge2O3(SO4)", "space_group": "Pmn2_1", "property": "one free layer's structure and bands, and the energy to peel it off the crystal", "method": {"name": "r²SCAN+rVV10, with HSE06 for the gap that is marked so", "program": "dft", "known_error": "In our tests its exfoliation energies lay within the wide scatter of measurements for three crystals and 35% under the one measurement for a fourth, the gaps of 11 monolayers were on average a fifth narrower than tunnelling spectra give on a substrate (which itself narrows them), and the ionisation energies of three dichalcogenides were within 0.15 eV of the usual values on a substrate, so that with the narrow gaps their affinities came out 0.4 to 0.6 eV too large, while wide-gap BN's ionisation energy was 1.5 eV too small. Those tests were all without HSE06."}, "notes": ["The layer's values leave out spin–orbit coupling.", "The shortest contact between the crystal's layers is O–O.", "The layer was relaxed with about 14 Å of vacuum between its images, keeping its symmetry, and wasn't tested for distortions or unstable vibrations. Its cell is converged to about 0.3% by its stress, with any steps made between relaxations in fixed cells.", "The space group and the ground state are the bulk crystal's, as are the sizes of the errors in the later notes, though their warnings about the method hold for the layer too.", "The remaining notes are on the crystal's structure and ground state.", "The gap in r²SCAN+rVV10 is typically 20 to 30% too narrow, by our tests."], "caution": "Some of these results are doubtful; see the notes after them.", "structure": {"free_layer": {"layer_group_in_its_standard_setting": "pm2_1n", "cell": {"a": 5.05, "b": 9.738, "gamma": 90.0}, "columns": ["element", "x", "y", "height_Å"], "atoms": [["Ge", 0.0531, 0.1564, -0.384], ["Ge", 0.0531, 0.8436, -0.384], ["Ge", 0.5531, 0.3436, 0.384], ["Ge", 0.5531, 0.6564, 0.384], ["S", 0.7595, 0.0, -2.397], ["S", 0.2595, 0.5, 2.397], ["O", 0.7104, 0.0, -3.783], ["O", 0.9444, 0.126, -2.066], ["O", 0.9444, 0.874, -2.066], ["O", 0.5471, 0.0, -1.439], ["O", 0.3062, 0.2723, -0.603], ["O", 0.3062, 0.7277, -0.603], ["O", 0.6268, 0.5, -0.375], ["O", 0.1268, 0.0, 0.375], ["O", 0.8062, 0.2277, 0.603], ["O", 0.8062, 0.7723, 0.603], ["O", 0.0471, 0.5, 1.439], ["O", 0.4444, 0.374, 2.066], ["O", 0.4444, 0.626, 2.066], ["O", 0.2104, 0.5, 3.783]], "relaxed_in": "r²SCAN+rVV10"}, "bulk_crystal": {"cell": {"a": 9.818, "b": 5.628, "c": 5.082}, "sites": [["Ge", "4b", 0.1564, 0.0608, 0], ["S", "2a", 0, 0.3915, 0.3102], ["O", "2a", 0, 0.193, 0.4874], ["O", "2a", 0, 0.6265, 0.4088], ["O", "2a", 0, 0.9258, 0.9419], ["O", "4b", 0.1246, 0.36, 0.1179], ["O", "4b", 0.2436, 0.8901, 0.2272]], "relaxed_in": "r²SCAN+rVV10", "starting_structure": "a calculated one from the Open Quantum Materials Database"}}, "values": {"exfoliation_energy_meV_per_Å2": 12.6, "exfoliation_energy_meV_per_atom": 31, "layer_band_gap_eV": 4.29, "layer_gap_is_direct": true, "layer_valence_top_at": "Γ", "layer_conduction_bottom_at": "Γ", "layer_band_gap_hse06_eV": 5.53, "layer_ionisation_energy_eV": 9.3, "layer_electron_affinity_eV": 5.01, "layer_magnetic_order": "none", "layer_thickness_between_outermost_nuclei_Å": 7.57, "layer_strain_when_freed_percent": {"least": -0.8, "greatest": -0.6}, "layer_spacing_in_the_crystal_Å": 5.63, "shortest_contact_between_layers_Å": 2.91}, "ground_state": {"method": "r²SCAN+rVV10", "program": "dft", "energy_above_hull_meV_per_atom": 106, "magnetic_order": "none"}, "notes_on_the_results": {"notes": ["Where the edges lie is less sure than the gap, since other valleys may come close.", "In HSE06, by the DFT code, at the same positions and without spin–orbit coupling, the layer's gap is 5.53 eV, direct or nearly so. The crystal's gap in HSE06 is 5.44 eV.", "The remaining notes are on the crystal's structure and ground state.", "The crystal's relaxation moved far from the starting structure."]}, "run_times": {"this_property": ["r²SCAN+rVV10 single point, 3 runs (20 atoms): from 18 s (75 k-points) to 27 s (15 k-points, cell with vacuum) on 4 vCPUs (AMD EPYC), summing to 70 s.", "r²SCAN+rVV10 single point, 2 runs (20 atoms, 75 k-points): 9 s each on 16 vCPUs (AMD EPYC).", "r²SCAN+rVV10 relaxation in a fixed cell, 4 runs (20 atoms, 15 k-points, cell with vacuum): from 20 s (7 steps) to 26 s (10 steps) on 16 vCPUs (AMD EPYC), summing to 87 s.", "r²SCAN+rVV10 single point with band energies, 2 runs (20 atoms, 15 k-points, cell with vacuum): 16 s (bands at 8 k-points) and 21 s (bands at 36 k-points) on 16 vCPUs (AMD EPYC).", "HSE06 single point with band energies (20 atoms, 6 k-points, bands at 1 k-point, cell with vacuum): 22 s on 32 vCPUs (AMD EPYC).", "HSE06 single point with band energies (20 atoms, 18 k-points, bands at 1 k-point): 11 s on 16 vCPUs (AMD EPYC).", "Together these used 57 vCPU-minutes."]}}